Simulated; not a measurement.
{"formula": "ScTaPt2", "space_group": "Amm2", "property": "relaxed structure and formation energy", "method": {"name": "r²SCAN", "program": "dft", "known_error": "On alloys and other crystals with few anions or none in our tests, it missed measured formation enthalpies by 0.05 eV per atom and volumes by 1.5% on average. Its competing phases and elements may have used any of our builds. Put on one zero, their energies agreed within 0.13 meV per atom in nine of ten, but about one magnetic run in fifty ended in another state."}, "notes": ["The values with spin–orbit coupling rest on a further run, with no atom moved. All the others leave it out.", "The hull is built from a list of measured and predicted phases of these elements, in the same method. Most of those were relaxed by a learned potential and then loosely by DFT, which in a few left the potential's cell as it was.", "In our tests the cohesive energies of 22 transition metals missed by 0.4 eV per atom on average, and a compound carries its elements' errors in proportion.", "The states at the Fermi level are averaged over about 0.1 eV.", "A label such as Pt1 counts that element's sites, in the structure's order.", "The formation energy is relative to hcp Sc (ferromagnetic in r²SCAN, unlike the real metal; the moments lower that metal by about 40 meV per Sc atom), bcc Ta and fcc Pt.", "Our list of phases has no other structure of this formula, so none was compared."], "values": {"formation_energy_eV_per_atom": -0.941, "energy_above_hull_meV_per_atom": 64, "cohesive_energy_eV_per_atom": 6.78, "band_gap_eV": 0.0, "states_at_fermi_level_per_eV_per_atom": 0.63, "unenhanced_sommerfeld_coefficient_mJ_per_K2_per_mol_of_atoms": 1.5, "density_g_per_cm3": 14.9, "volume_Å3_per_atom": 17.17, "magnetic_order": "none", "formation_energy_with_spin_orbit_eV_per_atom": -0.935, "band_gap_with_spin_orbit_eV": 0.0, "states_at_fermi_level_with_spin_orbit_per_eV_per_atom": 0.65, "dimensions_of_bonding": 3, "is_polar": true, "nearest_neighbours_Å": {"Ta–Pt": 2.67, "Sc–Pt": 2.72}, "neighbours": {"Sc": "7 Pt (1 at 2.72, 4 at 2.76 and 2 at 2.84 Å), 2 Sc at 2.94 Å and 4 Ta at 3.44 Å", "Ta": "7 Pt (1 at 2.67, 4 at 2.77 and 2 at 2.88 Å), 2 Ta at 2.94 Å and 4 Sc at 3.44 Å", "Pt1": "3 Sc (1 at 2.72 and 2 at 2.84 Å), 4 Ta at 2.77 Å and 4 Pt (2 at 2.94 and 2 at 2.95 Å)", "Pt2": "3 Ta (1 at 2.67 and 2 at 2.88 Å), 4 Sc at 2.76 Å and 4 Pt (2 at 2.94 and 2 at 2.95 Å)"}, "lowest_mixture_of_other_formulas": [{"formula": "ScPt", "space_group": "Cmcm", "share_of_atoms": 0.5, "formation_energy_eV_per_atom": -1.32, "structure_is_from": "OQMD"}, {"formula": "TaPt", "space_group": "P4/mmm", "share_of_atoms": 0.5, "formation_energy_eV_per_atom": -0.69, "structure_is_by_analogy": true}], "energy_above_that_mixture_meV_per_atom": 64}, "structure": {"cell": {"a": 4.545, "b": 2.936, "c": 10.293}, "sites": [["Sc", "2a", 0, 0, 0], ["Ta", "2b", 0.5, 0, 0.2941], ["Pt", "2a", 0, 0, 0.7359], ["Pt", "2b", 0.5, 0, 0.5537]], "relaxed_in": "r²SCAN", "before_relaxation": {"source": "a calculated one from the Alexandria database", "space_group": "Pm", "cell": {"a": 2.894, "b": 4.687, "c": 5.111, "beta": 96.72}, "sites": [["Sc", "1a", 0, 0, 0], ["Ta", "1b", 0.1593, 0.5, 0.5934], ["Pt", "1a", 0.6155, 0, 0.475], ["Pt", "1b", 0.5353, 0.5, 0.1068]]}}, "notes_on_the_results": {"notes": ["DFT reaches this structure both by itself and after a learned potential has taken the relaxation's first steps. No distortion of lower symmetry was looked for, except any that an order of spins or orbitals brings, so the crystal may be unstable against one.", "The crystal's relaxation began in space group Pm with 4 atoms in the primitive cell, and ended within 0.03 Å of the higher symmetry of space group Amm2.", "The ScPt in the mixture lies 15 meV per atom below a measured form, which is in space group Pm-3m (COD 1523662).", "No lower state came from starting with parallel or opposed spins."]}, "run_times": {"relaxation_and_ground_state": ["The learned potential PET-MAD, first guess at the structure, which DFT may not use (4 atoms): 12 s on 4 vCPUs (Intel Xeon).", "r²SCAN single point, 21 runs: from 9 s (4 atoms, 128 k-points, spin-polarised) to 42 s (8 atoms, 240 k-points, spin-polarised, light settings) on 4 vCPUs (AMD EPYC), summing to 7.7 min.", "r²SCAN single point (8 atoms, 273 k-points, spin-polarised, light settings): 12 s on 16 vCPUs (AMD EPYC).", "r²SCAN relaxation, 4 runs (4 atoms): from 11 s (216 k-points, 5 steps) to 36 s (520 k-points, 8 steps) on 4 vCPUs (AMD EPYC), summing to 1.9 min.", "r²SCAN relaxation, 2 runs (4 atoms): 52 s (3,072 k-points, 7 steps) and 68 s (2,898 k-points, 14 steps) on 16 vCPUs (AMD EPYC).", "r²SCAN single point with band energies (4 atoms, 624 k-points, bands at 820 k-points): 13 s on 16 vCPUs (AMD EPYC).", "r²SCAN single point with density of states (4 atoms, 2,058 k-points): 11 s on 16 vCPUs (AMD EPYC).", "r²SCAN+SOC single point with density of states (4 atoms, 2,058 k-points): 38 s on 16 vCPUs (AMD EPYC).", "Together these used 91 vCPU-minutes."]}}